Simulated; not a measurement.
{"formula": "Mg2InTi3S8", "space_group": "R-3m", "property": "band gap", "method": {"name": "HSE06, without phonons or spin–orbit coupling", "program": "dft", "known_error": "In our tests on 44 magnetic insulators of 3d metals, HSE06 missed the measured gap, mostly an edge of absorption, by 0.7 eV on average, and was usually too wide."}, "notes": ["Whether the gap is direct is judged in the zone of the magnetic cell, which is twice as large as the crystal's primitive cell and folds its bands.", "HSE06 can hold up moments and open a false gap in a compound that is really a metal, as many with one d electron or a mixed valence are.", "HSE06 with spin–orbit coupling isn't set up here for magnets.", "Spin–orbit coupling, which is left out, may change this gap.", "The remaining notes are on the crystal's structure and ground state.", "r²SCAN can give a metal moments that are too large, or that the real one lacks, and can choose the wrong order."], "caution": "The crystal's structure or ground state is in some doubt; see the notes after the results.", "structure": {"cell": {"a": 7.337, "c": 18.586}, "sites": [["Mg", "6c", 0, 0, 0.373], ["In", "3a", 0, 0, 0], ["Ti", "9d", 0.5, 0, 0.5], ["S", "6c", 0, 0, 0.2407], ["S", "18h", 0.1577, 0.8423, 0.0907]], "relaxed_in": "r²SCAN", "starting_structure": "a calculated one from the Materials Project"}, "values": {"band_gap_eV": 1.57, "gap_type": "indirect", "least_direct_gap_eV": 1.67, "band_gap_with_spin_orbit_eV": null, "sizes_of_the_largest_moments_within_atomic_spheres_μB": {"Ti": 0.81}}, "ground_state": {"method": "r²SCAN", "program": "dft", "energy_above_hull_meV_per_atom": 70, "band_gap_eV": 0.0, "magnetic_order": "antiferromagnetic", "kind_of_order_is_decided_in_this_method": false}, "notes_on_the_results": {"notes": ["The structure was relaxed as a metal's, since r²SCAN leaves it no gap.", "The remaining notes are on the crystal's structure and ground state.", "The magnetic order is undecided, since the lowest states are too close to rank with confidence.", "In its magnetic order, a distortion strains the crystal by up to 0.6% and shifts atoms by up to 0.06 Å, which is averaged out in the structure that is given.", "The ground state's bands, in r²SCAN, touch or overlap only slightly, and that functional can close a real gap."]}, "run_times": {"this_property": ["HSE06 single point with band energies, 2 runs (28 atoms, 30 k-points, spin-polarised): 1.7 min (bands at 4 k-points) and 3.3 min (bands at 5 k-points) on 32 vCPUs."]}}